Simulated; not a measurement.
{"formula": "Ca3Cr2Si3O12", "space_group": "Ia-3d", "property": "the elastic constants, and the bulk, shear and Young's moduli", "method": {"name": "small strains, starting from the crystal as relaxed in PBEsol", "program": "our DFT code", "run_in": "PBEsol", "as_run": ["Our DFT code strained the relaxed crystal, in PBEsol."], "in_general": "The cell is strained slightly along each independent direction, its atoms are relaxed, and the elastic constants are read from the stresses, in the ground state's own method and magnetic order. The moduli are Hill's means for a dense polycrystal at 0 K. They say how a perfect crystal gives at first, and nothing of when it yields or breaks. Our DFT code, VASP or ABINIT gives the forces and stresses, and our own scripts fit the constants to them. Outside our DFT code they also relax the atoms, and they correct VASP's stress for its cutoff."}, "notes": ["Our DFT code strained the relaxed crystal, in PBEsol."], "values": {"bulk_modulus_in_GPa": 156, "shear_modulus_in_GPa": 88, "Young's_modulus_in_GPa": 223}, "structure": {"cell": {"a": 11.969}, "sites": [["Ca", "24c", 0.125, 0, 0.25], ["Cr", "16a", 0, 0, 0], ["Si", "24d", 0.375, 0, 0.25], ["O", "96h", 0.0386, 0.0481, 0.6538]], "relaxed_in": "PBEsol", "starting_structure": "a measured one from the Crystallography Open Database"}, "notes_on_the_results": {"notes": ["Elastic constants in GPa (atoms relaxed under strains of about 1%): C₁₁ = 294, C₁₂ = 86.2, C₄₄ = 79.4.", "A polycrystal, by Hill's mean: bulk modulus 156 GPa, shear modulus 88.5 GPa, Young's modulus 223 GPa, Poisson's ratio 0.26."]}, "run_times": {"this_calculation": ["Our DFT code, PBEsol relaxation in a fixed cell for the elastic constants, 3 runs (80 atoms, 3×3×3 k-mesh, spin-polarised): from 35 s (3 steps) to 1.9 min (5 steps) on 16 vCPUs (AMD EPYC), summing to 3.9 min."]}}